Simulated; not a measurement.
{"formula": "CeThSn6", "space_group": "P4/mmm", "property": "magnetic ground state among collinear orders", "method": {"name": "r²SCAN", "program": "dft", "known_error": "On compounds of Ce, Yb and the actinides in our tests, it told rightly whether a magnet has a net moment or is an antiferromagnet in 29 of 41, and gave moments to 30 of 43 that have no magnetic order. Its competing phases and elements may have used any of our builds. Put on one zero, their energies agreed within 0.13 meV per atom in nine of ten, but about one magnetic run in fifty ended in another state."}, "notes": ["The moments are spins alone, and a site's is that within a sphere whose radius is about 0.4 of its atom's shortest bond.", "The values with spin–orbit coupling rest on a further run, with no atom moved and the spins started along c. All the others leave it out. A small change in Ce's spin doesn't show that the coupling matters little.", "r²SCAN leaves the 4f electron of trivalent Ce at the Fermi level, which can make an insulator a metal. A partly filled 4f shell has several states in r²SCAN, and a calculation can end in one that is up to 0.1 eV per atom above the lowest. r²SCAN puts grey tin, the reference for Sn, about 0.1 eV per atom too far below white tin, the metal (against the real difference in Mehl et al., arXiv:2010.07168). So a metal's formation energy can be about 0.1 eV too high for each Sn atom, as our fit to measured intermetallics also finds, with a wide scatter. That changes its energy above the hull only where elemental Sn is a competing phase.", "r²SCAN can give a metal moments that are too large, or that the real one lacks, and can choose the wrong order.", "The moment on Ce is the spin alone, without the orbital moment, which opposes the spin and is usually larger."], "caution": "Some of these results are doubtful; see the notes after them.", "structure": {"cell": {"a": 4.75, "c": 9.426}, "sites": [["Ce", "1a", 0, 0, 0], ["Th", "1b", 0, 0, 0.5], ["Sn", "1c", 0.5, 0.5, 0], ["Sn", "1d", 0.5, 0.5, 0.5], ["Sn", "4i", 0, 0.5, 0.2487]], "relaxed_in": "r²SCAN", "starting_structure": "a calculated one from the Alexandria database"}, "values": {"magnetic_order": "antiferromagnetic", "kind_of_order_is_decided_in_this_method": true, "net_moment_μB_per_formula_unit": 0.0, "site_moments_μB": {"Ce": [0.97, -0.97]}, "with_spin_orbit": {"sizes_of_spin_moments_μB": {"Ce": 0.93}}, "without_it_on_the_same_k_points": {"sizes_of_spin_moments_μB": {"Ce": 0.95}}, "list_of_orders": [{"order": "the ground state's order (spins opposed in all of the Ce–Ce pairs at 4.73 Å, none at 6.69 Å and half at 9.49 Å)", "energy_meV_per_magnetic_atom": -25}, {"order": "spins opposed in half of the Ce–Ce pairs at 4.73 Å, half at 6.69 Å and none at 9.49 Å", "energy_meV_per_magnetic_atom": -22}, {"order": "spins opposed in all of the Ce–Ce pairs at 4.73 Å, none at 6.69 Å and none at 9.49 Å", "energy_meV_per_magnetic_atom": -4.7}, {"order": "spins opposed in all of the Ce–Ce pairs at 4.73 Å, none at 6.69 Å and all at 9.49 Å", "energy_meV_per_magnetic_atom": -1.1}, {"order": "parallel spins", "energy_meV_per_magnetic_atom": 0}]}, "ground_state": {"method": "r²SCAN", "program": "dft", "energy_above_hull_meV_per_atom": 10}, "notes_on_the_results": {"notes": ["By their coarse meshes of k-points, the list's energies can be several meV off.", "Spins are opposed in all of the Ce–Ce pairs at 4.75 Å and in none at 6.72 Å.", "This is the lowest state found from nine collinear starts. The list's distances and energies, per Ce, are from rougher runs with fewer k-points, on the structure relaxed from parallel spins. With the two compared states relaxed and with the full k-points, this state lies 11.3 meV per Ce below parallel spins. The list leaves out further states, from +8.3 up."]}}